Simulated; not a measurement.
{"formula": "LiAg2VO4", "space_group": "I-4", "property": "relaxed structure and formation energy", "method": {"name": "r²SCAN", "program": "dft", "known_error": "On oxides and halides in our tests, it missed measured formation enthalpies by 0.07 eV per atom and volumes by 1% on average. Its competing phases and elements may have used any of our builds. Put on one zero, their energies agreed within 0.13 meV per atom in nine of ten, but about one magnetic run in fifty ended in another state."}, "notes": ["A learned potential took the relaxation's first steps, and DFT finished it. No distortion of lower symmetry was looked for, except any that an order of spins or orbitals brings, so the crystal may be unstable against one.", "The hull is built from a list of measured and predicted phases of these elements, in the same method. Most of those were relaxed by a learned potential and then loosely by DFT, which in a few left the potential's cell as it was.", "In our tests the cohesive energies of 22 transition metals missed by 0.4 eV per atom on average, and a compound carries its elements' errors in proportion.", "A label such as Ag1 counts that element's sites, in the structure's order.", "The formation energy is relative to bcc Li, fcc Ag, bcc V and O₂ molecules.", "Our list of phases has no other structure of this formula, so none was compared.", "r²SCAN puts Cu's and Ag's filled d levels too high, so such a compound's gap is typically 0.8 to 1.5 eV too narrow, and can close."], "structure": {"cell": {"a": 4.959, "c": 8.542}, "sites": [["Li", "2a", 0, 0, 0], ["Ag", "2b", 0, 0, 0.5], ["Ag", "2c", 0, 0.5, 0.25], ["V", "2d", 0, 0.5, 0.75], ["O", "8g", 0.1636, 0.268, 0.866]], "relaxed_in": "r²SCAN", "before_relaxation": {"source": "a calculated one from the Alexandria database", "space_group": "I-4", "cell": {"a": 5.016, "c": 8.854}, "sites": [["Li", "2a", 0, 0, 0], ["Ag", "2b", 0, 0, 0.5], ["Ag", "2c", 0, 0.5, 0.25], ["V", "2d", 0, 0.5, 0.75], ["O", "8g", 0.1665, 0.2685, 0.8652]]}}, "values": {"formation_energy_eV_per_atom": -1.684, "energy_above_hull_meV_per_atom": 10, "cohesive_energy_eV_per_atom": 4.6, "band_gap_eV": 1.78, "gap_is_direct": false, "least_direct_gap_eV": 1.98, "density_g_per_cm3": 5.34, "volume_Å3_per_atom": 13.13, "magnetic_order": "none", "dimensions_of_bonding": 3, "is_polar": false, "nearest_neighbours_Å": {"V–O": 1.72, "Li–O": 1.93, "Ag–O": 2.33}, "neighbours": {"Li": "4 O at 1.93 Å [LiO₄ tetrahedron]", "Ag1": "4 O at 2.33 Å [AgO₄ tetrahedron, angles 104 to 121°]", "Ag2": "4 O at 2.35 Å [AgO₄, with angles of 100 and 130°]", "V": "4 O at 1.72 Å [VO₄ tetrahedron]", "O": "1 V at 1.72 Å, 1 Li at 1.93 Å and 2 Ag at 2.33 and 2.35 Å"}, "shortest_distances_of_other_pairs_Å": {"Li–Ag": 3.27, "Li–V": 3.27, "Ag–Ag": 3.27, "Ag–V": 3.27}, "lowest_mixture_of_other_formulas": [{"formula": "Ag3VO4", "space_group": "C2/c", "share_of_atoms": 0.667, "formation_energy_eV_per_atom": -1.264, "structure_is_from": "the Materials Project"}, {"formula": "Li3VO4", "space_group": "Pmn2_1", "share_of_atoms": 0.333, "formation_energy_eV_per_atom": -2.554, "structure_is_from": "the Materials Project"}], "energy_above_that_mixture_meV_per_atom": 10}, "notes_on_the_results": {"notes": ["Through its 4 O, Li shares corners with 8 Ag and 4 V. Through its 4 O, each Ag shares corners with 4 Li, 4 Ag (Ag–O–Ag 89°) and 4 V. Through its 4 O, V shares corners with 4 Li and 8 Ag.", "No moments survive from a start with parallel spins.", "The band gap is indirect, from a point near k = (0.48, 0.03, 0.01) to Γ. The least direct gap lies at Γ. Here k is in the reciprocal axes of the conventional cell."]}, "run_times": {"relaxation_and_ground_state": ["The learned potential PET-OMat, first guess at the structure, which DFT may not use (8 atoms): 13 s on 4 vCPUs (AMD EPYC).", "r²SCAN single point, 2 runs (8 atoms): 10 s (5×5×5 k-mesh, spin-polarised) and 12 s (432 k-points) on 4 vCPUs (Intel Xeon).", "r²SCAN relaxation (8 atoms, 5×5×5 k-mesh, 6 steps): 14 s on 4 vCPUs (Intel Xeon).", "r²SCAN single point with band energies, 3 runs (8 atoms, 5×5×5 k-mesh): from 7 s (bands at 15 k-points) to 14 s (bands at 87 k-points) on 4 vCPUs (Intel Xeon), summing to 29 s.", "Together these used 5.2 vCPU-minutes."]}}